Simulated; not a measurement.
{"formula": "TlTmTe2", "space_group": "R-3m", "property": "orbital make-up of the electronic states", "method": {"name": "r²SCAN+rVV10, with Löwdin's projections of the states", "program": "our DFT code", "known_error": "In our tests on 61 crystals, our DFT code and VASP agreed within 0.05 eV on a centre and 1 point on a share nine times in ten, but another choice of orbitals often changes a share by 10 to 60% of itself, and typically moves a centre by 0.1 eV, or by 0.3 for an early metal's d and 0.7 for a metal's p."}, "notes": ["Our DFT code projects the states on free atoms' orbitals, made orthogonal by Löwdin's method, and our own script averages over energy, so counts and shares are approximate.", "A shell's centre is the mean energy of the middle 80% of its filled states, over all its element's atoms, and its marks are the means around their 10% and 90% points. Its count includes its share of the bonds, so a formally empty shell has one too.", "Energies are from the valence-band top, and states are counted down to −17 eV. A shell may have gaps between its marks, so its centre is a mean and needn't be a level. Weight in a distant band can pull a mark far out, and the centre too.", "The shares of the highest filled and the lowest empty state are means over any states that are degenerate with them. Those within 0.3 eV can differ, since a flatter band nearby can outweigh that state.", "The rest of the states lies in shells that aren't named, such as most elements' outer s, or in no orbital, as between the atoms. Most metals' empty p shells aren't projected on, so their neighbours' counts and shares take in part of that weight.", "The d shell of Tm is wide enough to take in part of the neighbours' states, so its weight in the filled states can be too high.", "These states are calculated without spin–orbit coupling, which would split Te 5p and Tl 6p.", "The remaining notes are on the crystal's structure and ground state.", "Tm is calculated as trivalent, with its 4f electrons held in the core, so their moment and levels are left out. Its PAW file is pslibrary's, regenerated with an added f projector that was set by agreement with VASP.", "Tm's empty 4f level may really lie below the conduction band, and narrow the gap.", "Without spin–orbit coupling, a narrow gap in r²SCAN+rVV10 of a compound of Sb, Te, Hg or Tl can be too wide as well as too narrow.", "With spin–orbit coupling a gap in r²SCAN+rVV10 is usually too narrow, so it needn't be nearer the real one than the gap without.", "The ground state's values with spin–orbit coupling are our DFT code's without it, plus the changes that VASP finds in r²SCAN, since our DFT code can't add it with our PAW files that hold 4f electrons in the core."], "caution": "The crystal's structure or ground state is in some doubt; see the notes after the results.", "structure": {"cell": {"a": 4.355, "c": 24.28}, "sites": [["Tl", "3a", 0, 0, 0], ["Tm", "3b", 0, 0, 0.5], ["Te", "6c", 0, 0, 0.2373]], "relaxed_in": "r²SCAN+rVV10", "starting_structure": "a calculated one from the Materials Project"}, "values": {"filled_shells": {"Tl 6s": {"electrons_per_atom": 1.9, "centre_eV": -5.57, "lower_mark_eV": -6.8, "upper_mark_eV": -1.9}, "Tl 6p": {"electrons_per_atom": 1.0, "centre_eV": null, "lower_mark_eV": null, "upper_mark_eV": -2.3}, "Tm 5d": {"electrons_per_atom": 1.9, "centre_eV": null, "lower_mark_eV": null, "upper_mark_eV": -1.9}, "Te 5s": {"electrons_per_atom": 1.7, "centre_eV": -11.42, "lower_mark_eV": -12.2, "upper_mark_eV": -9.9}, "Te 5p": {"electrons_per_atom": 4.5, "centre_eV": -2.89, "lower_mark_eV": -4.8, "upper_mark_eV": -1.7}}, "shares_within_0.3_eV_of_the_valence_band_top_percent": {"Te 5p": 73, "Tl 6s": 22, "Tm 5d": 2, "Tl 6p": 2, "Te 5s": 1, "the rest": 1}, "shares_within_0.3_eV_of_the_conduction_band_bottom_percent": {"Tm 5d": 74, "Te 5p": 7, "Tl 6p": 5, "Te 5s": 1, "the rest": 12}, "shares_of_the_highest_filled_state_percent": {"Te 5p": 76, "Tl 6s": 23, "the rest": 1}, "shares_of_the_lowest_empty_state_percent": {"Tm 5d": 72, "Tl 6p": 7, "Te 5p": 6, "Te 5s": 1, "the rest": 14}}, "ground_state": {"method": "r²SCAN+rVV10", "program": "our DFT code", "energy_above_hull_meV_per_atom": 0, "magnetic_order_without_4f_moments": "none"}, "notes_on_the_results": {"notes": ["Part of Tl 6p lies far down, among the s bands, which pull its lower mark down to −11.6 eV, and can pull its centre too, which comes out at −4.97 eV, so neither is given as a value.", "Part of Tm 5d lies far down, among the s bands, which pull its lower mark down to −10.4 eV, and can pull its centre too, which comes out at −3.60 eV, so neither is given as a value.", "The remaining notes are on the crystal's structure and ground state.", "The ground state's band edges weren't searched for again with spin–orbit coupling, so its gap with that may be too wide."]}, "run_times": {"this_property": ["Our DFT code, r²SCAN+rVV10 single point with density of states (4 atoms, 8×8×8 k-mesh, 15×15×15 k-mesh for the density of states): 12 s on 16 vCPUs (AMD EPYC)."]}}